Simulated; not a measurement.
{"formula": "As2Te3", "space_group": "C2/m", "property": "the elastic constants, and the bulk, shear and Young's moduli, in a hybrid", "method": {"name": "small strains in a hybrid, starting from the crystal as relaxed in r²SCAN0", "program": "dft", "run_in": "r²SCAN0", "as_run": ["The DFT code strained the relaxed crystal in r²SCAN0. Its stresses are corrected for a coarse k-mesh by runs of r²SCAN."], "by_quantity": ["bulk modulus: r²SCAN0, Hill's mean"], "in_general": "The crystal is strained slightly along each independent direction, in the hybrid that relaxed it and its own magnetic order. Each cell's atoms are relaxed on a coarse k-mesh, and r²SCAN's change of stress on a fine one corrects for that, except in a magnetic or correlated insulator, or where a strain nearly closes r²SCAN's gap. The moduli are Hill's means at 0 K. The DFT code relaxes the crystal and each strained cell's atoms, and gives the stresses. Our own scripts combine them and fit the constants.", "caveats": ["Those differ slightly, which adds to the error of any difference between the runs, and can by itself fail a check."]}, "notes": ["The DFT code strained the relaxed crystal in r²SCAN0. Its stresses are corrected for a coarse k-mesh by runs of r²SCAN."], "caution": "Some of these results are doubtful; see the notes after them.", "values": {"bulk_modulus_in_GPa": 17, "shear_modulus_in_GPa": 12, "Young's_modulus_in_GPa": 30}, "structure": {"cell": {"a": 15.202, "b": 3.975, "c": 10.268, "beta": 92.62}, "sites": [["As", "4i", 0.1173, 0, 0.4245], ["As", "4i", 0.2906, 0, 0.8603], ["Te", "4i", 0.1353, 0, 0.9738], ["Te", "4i", 0.2718, 0, 0.3274], ["Te", "4i", 0.4603, 0, 0.7127]], "relaxed_in": "r²SCAN0", "starting_structure": "a measured one from the Crystallography Open Database"}, "notes_on_the_results": {"notes": ["Elastic constants in GPa (atoms relaxed under strains of about 1%, x along a and y in the plane of a and b): C₁₁ = 19.2, C₁₂ = 4.9, C₁₃ = 4.1, C₂₂ = 88.9, C₂₃ = 15.4, C₃₃ = 30.0, C₄₄ = 21.7, C₅₅ = 8.1, C₆₆ = 6.9, C₁₅ = −2.4, C₂₅ = 3.2, C₃₅ = −4.1, C₄₆ = 1.1.", "A polycrystal, by Hill's mean: bulk modulus 16.6 GPa, shear modulus 12.4 GPa, Young's modulus 29.9 GPa, Poisson's ratio 0.20. The crystal is so anisotropic that the mean is only a rough guide, since Reuss's and Voigt's bounds put the bulk modulus between 12.4 and 20.8 GPa and the shear modulus between 10.0 and 14.9 GPa.", "Held at r²SCAN0's lattice and not its own, and with its atoms relaxed, r²SCAN gives a bulk modulus of 17.2 GPa and a shear modulus of 11.3 GPa."]}, "run_times": {"this_calculation": ["r²SCAN relaxation in a fixed cell for the elastic constants, 9 runs (10 atoms, 1,350 k-points): from 4.3 min (9 steps) to 14 min (8 steps) on 16 vCPUs, summing to 65 min.", "r²SCAN0 relaxation in a fixed cell for the elastic constants, 8 runs (10 atoms, 36 k-points): from 67 s to 3.8 min (both of those: 7 steps) on 16 vCPUs, summing to 15 min.", "r²SCAN single point for the elastic constants, 8 runs (10 atoms, 36 k-points): 7 to 9 s each on 4 vCPUs (AMD EPYC), summing to 62 s.", "r²SCAN single point for the elastic constants, 8 runs (10 atoms, 1,350 k-points): 65 s to 2.5 min each on 16 vCPUs, summing to 12 min.", "Together these used 24 vCPU-hours."]}}